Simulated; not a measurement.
{"formula": "C10H18Cl4N4O2W", "space_group": "C2/c", "property": "electric field gradients and quadrupole couplings", "method": {"name": "r²SCAN+rVV10", "program": "dft", "known_error": "In our tests on 74 crystals, none a known magnet or with a U, 83 quadrupole couplings lay typically 10% from the measured ones, but small ones can be far off, and in four salts with nearly degenerate d orbitals Fe's Mössbauer splittings were mostly 1.6 to 3 times too large."}, "notes": ["The gradients are for atoms at rest. Vzz is the tensor's principal value of largest size. A coupling is the size of eQVzz/h, for the isotope's tabulated quadrupole moment Q (Stone, IAEA, INDC(NDS)-0833, 2021). A site's number counts its element's sites in the structure's order.", "Spin–orbit coupling is left out, which can move the gradients at and beside W. In our tests it moved some heavy elements' by next to nothing, and Bi's in Bi₂Se₃ by over half.", "We haven't compared a gradient at W with measurement, so the known error doesn't cover it.", "The gradients are those of the magnetic state, whose order, uneven filling of the orbitals or slight distortion can give a site a gradient or an asymmetry that the structure's symmetry forbids. Where it makes a site's atoms differ, the largest is given. An NQR line leaves out the hyperfine field of that order, which would split it.", "Our tests had no ²H, and no ¹⁴N in a molecule. Where water or a CH₃, NH₃ or NH₄ group turns, a measured coupling is an average, and can be far smaller.", "The remaining notes are on the crystal's structure and ground state.", "Without a U, the gap in r²SCAN+rVV10 of a compound with moments on an open d shell can be several times too narrow.", "The magnetic orders were compared without spin–orbit coupling, which is strong on W, and can change which is lowest.", "r²SCAN+rVV10 can choose the wrong magnetic order, or give one to a crystal that really has none."], "caution": "Some of these results are doubtful; see the notes after them.", "structure": {"cell": {"a": 13.873, "b": 8.251, "c": 15.434, "beta": 101.96}, "sites": [["N", "8f", 0.1125, 0.0973, 0.1117], ["N", "8f", 0.1617, 0.0708, 0.0463], ["H", "8f", 0.0051, 0.4593, 0.3503], ["H", "8f", 0.0158, 0.032, 0.6747], ["H", "8f", 0.0446, 0.2719, 0.559], ["H", "8f", 0.0791, 0.424, 0.7271], ["H", "8f", 0.1166, 0.2053, 0.146], ["H", "8f", 0.154, 0.3616, 0.366], ["H", "8f", 0.1713, 0.1309, 0.4659], ["H", "8f", 0.2276, 0.4389, 0.2936], ["H", "8f", 0.2193, 0.2257, 0.309], ["W", "4c", 0.25, 0.25, 0], ["C", "8f", 0.0351, 0.4645, 0.2184], ["C", "8f", 0.0606, 0.0334, 0.6255], ["C", "8f", 0.0763, 0.1525, 0.5668], ["C", "8f", 0.14, 0.0821, 0.5186], ["C", "8f", 0.179, 0.3398, 0.3043], ["O", "8f", 0.0981, 0.3261, 0.2312], ["Cl", "8f", 0.1327, 0.4484, 0.0145], ["Cl", "8f", 0.169, 0.1983, 0.8528]], "relaxed_in": "r²SCAN+rVV10", "starting_structure": "a measured one from the Crystallography Open Database"}, "values": {"sites": {"N1": {"Vzz_1e21_V_per_m2": 6.5, "asymmetry": 0.75, "isotope": "14N", "quadrupole_coupling_size_MHz": 3.21, "highest_NQR_line_MHz": 3.01}, "N2": {"Vzz_1e21_V_per_m2": 7.28, "asymmetry": 0.23, "isotope": "14N", "quadrupole_coupling_size_MHz": 3.6, "highest_NQR_line_MHz": 2.9}, "H1": {"Vzz_1e21_V_per_m2": 2.67, "asymmetry": 0.07, "isotope": "2H", "quadrupole_coupling_size_MHz": 0.185, "highest_NQR_line_MHz": 0.142}, "H2": {"Vzz_1e21_V_per_m2": 2.98, "asymmetry": 0.07, "isotope": "2H", "quadrupole_coupling_size_MHz": 0.206, "highest_NQR_line_MHz": 0.158}, "H3": {"Vzz_1e21_V_per_m2": 2.98, "asymmetry": 0.06, "isotope": "2H", "quadrupole_coupling_size_MHz": 0.206, "highest_NQR_line_MHz": 0.158}, "H4": {"Vzz_1e21_V_per_m2": 2.61, "asymmetry": 0.09, "isotope": "2H", "quadrupole_coupling_size_MHz": 0.18, "highest_NQR_line_MHz": 0.139}, "H5": {"Vzz_1e21_V_per_m2": 2.62, "asymmetry": 0.16, "isotope": "2H", "quadrupole_coupling_size_MHz": 0.181, "highest_NQR_line_MHz": 0.143}, "H6": {"Vzz_1e21_V_per_m2": 2.68, "asymmetry": 0.09, "isotope": "2H", "quadrupole_coupling_size_MHz": 0.185, "highest_NQR_line_MHz": 0.143}, "H7": {"Vzz_1e21_V_per_m2": 2.94, "asymmetry": 0.08, "isotope": "2H", "quadrupole_coupling_size_MHz": 0.203, "highest_NQR_line_MHz": 0.156}, "H8": {"Vzz_1e21_V_per_m2": 2.69, "asymmetry": 0.1, "isotope": "2H", "quadrupole_coupling_size_MHz": 0.186, "highest_NQR_line_MHz": 0.144}, "H9": {"Vzz_1e21_V_per_m2": 2.76, "asymmetry": 0.09, "isotope": "2H", "quadrupole_coupling_size_MHz": 0.19, "highest_NQR_line_MHz": 0.147}, "W": {"Vzz_1e21_V_per_m2": -42.0, "asymmetry": 0.03}, "C1": {"Vzz_1e21_V_per_m2": 4.12, "asymmetry": 0.17}, "C2": {"Vzz_1e21_V_per_m2": -2.57, "asymmetry": 0.36}, "C3": {"Vzz_1e21_V_per_m2": 1.63, "asymmetry": 0.5}, "C4": {"Vzz_1e21_V_per_m2": -2.34, "asymmetry": 0.42}, "C5": {"Vzz_1e21_V_per_m2": 4.22, "asymmetry": 0.02}, "O": {"Vzz_1e21_V_per_m2": -18.7, "asymmetry": 0.9, "isotope": "17O", "quadrupole_coupling_size_MHz": 11.6, "highest_NQR_line_MHz": 3.11}, "Cl1": {"Vzz_1e21_V_per_m2": 10.3, "asymmetry": 0.36, "Vzz_axis": "towards a neighbouring W", "isotope": "35Cl", "quadrupole_coupling_size_MHz": 20.4, "highest_NQR_line_MHz": 10.4}, "Cl2": {"Vzz_1e21_V_per_m2": 10.7, "asymmetry": 0.4, "Vzz_axis": "towards a neighbouring W", "isotope": "35Cl", "quadrupole_coupling_size_MHz": 21.1, "highest_NQR_line_MHz": 10.8}}}, "ground_state": {"method": "r²SCAN+rVV10", "program": "dft", "energy_above_hull_meV_per_atom": 307, "magnetic_order": "antiferromagnetic"}, "notes_on_the_results": {"notes": ["By Löwdin's projections, Cl1's p orbital along the axis of Vzz holds 1.69 electrons, and the two across it 1.88 each on average; Cl2's p orbital along the axis of Vzz holds 1.69 electrons, and the two across it 1.88 each on average. These counts move charge from anions to cations, so they compare only between sites with like neighbours, and to about 0.03 electron. In our tests an imbalance of under 0.2 electron followed the gradient poorly.", "Where the asymmetry is near 1, Vzz's sign and axis say little."]}, "run_times": {"this_property": ["r²SCAN+rVV10 single point with electric field gradients (156 atoms, 24 k-points, spin-polarised): 3.0 min on 16 vCPUs (Intel Xeon).", "r²SCAN+rVV10 single point (156 atoms, 24 k-points, spin-polarised): 4.5 min on 16 vCPUs (Intel Xeon).", "Together these used 2.0 vCPU-hours."]}}